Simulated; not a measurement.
{"formula": "Pd2AlSn", "space_group": "P4/mmm", "property": "Bader charges", "method": {"name": "r²SCAN, with Bader's analysis of the density", "program": "our DFT code", "known_error": "In our tests on over 100 crystals, our DFT code's and VASP's mean charges of an element differed by 0.01 e in the median, and by about 0.3 e at most, in perchlorates, where our DFT code's match a calculation with all the electrons."}, "notes": ["A Bader charge is not an oxidation state: in a salt it's usually smaller, and in an alloy it also counts how the atoms share the space.", "Our own script averages the atoms' charges, and gives any maximum of the density on a bond between two like atoms of a non-metal or metalloid to those atoms.", "Electrons between the atoms, as in an electride, count as an atom's unless the density has a maximum there.", "The values leave out spin–orbit coupling."], "structure": {"cell": {"a": 3.113, "c": 6.751}, "sites": [["Pd", "2g", 0, 0, 0.212], ["Al", "1c", 0.5, 0.5, 0], ["Sn", "1d", 0.5, 0.5, 0.5]], "relaxed_in": "r²SCAN", "starting_structure": "a calculated one from the Alexandria database"}, "values": {"mean_charges_e": {"Pd": -1.12, "Al": 1.89, "Sn": 0.36}, "mean_basin_volumes_Å3": {"Pd": 20.0, "Al": 6.4, "Sn": 19.1}}, "ground_state": {"method": "r²SCAN", "program": "our DFT code", "energy_above_hull_meV_per_atom": 112, "magnetic_order": "none"}, "run_times": {"this_property": ["Our DFT code, r²SCAN single point with Bader charges (4 atoms, 3,150 k-points): 39 s on 4 vCPUs (Intel Xeon)."]}}